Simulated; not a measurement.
{"material": "amorphous SiO₂/largely crystalline HfO₂ with an oxide layer of 50% U and 50% Zr", "family": "dipole layers between amorphous silica and largely crystalline hafnia", "design": {"dopant": "U", "codopant": "Zr", "share": 50}, "added_cations_1e14_per_cm2": {"U": 3.63, "Zr": 3.63}, "method": "Learned potentials made this structure. NEP89 quenched the two films, and PET-MAD relaxed them, and then, with every mass set to 25 u, melted the middle of the stack at 5000 K, held it at 3200 K for 4.5 ps, cooled it to 1400 K in 9 ps and then to 100 K, and relaxed it. r²SCAN at 500 eV (PAW, Γ point, dipole correction) then relaxed it for up to 12 steps, towards 0.12 eV/Å. Atoms tagged 0 stayed where the potentials put them, and those tagged 2 moved as one body. The undoped stacks' and crystalline oxides' values were calculated beforehand in the DFT code, with the same PAW files. A threshold shift is the vacuum step of a blank, which is the same stack with a layer of HfO₂, less this stack's.", "check_against_measurements": "This method missed its check: for six elements, differences between mean shifts were 0.32 V off, where 0.25 was allowed and predicting no change gives 0.44. That supports a large change's direction, and not its size. The other quantities are unchecked. No measured shift was compared for U. No measured shift was compared for Zr.", "limits": "There is no silicon channel, gate metal or fixed charge, and the layer was put at the interface by hand. The potentials have no explicit long-range electrostatics. PET-MAD's energies favour large dipoles more than r²SCAN's do, so it probably exaggerates differences between layers. The slab's free faces can set its gap. The melt's height is fixed by an assumed volume for each oxide, which the added thickness mostly repeats.", "note": "This is one small glass. Its step scatters from glass to glass by 0.6 to 1.2 V, depending on the layer, so only the mean of many is a prediction. A state's shares are as the DFT code divides it among the atoms, and another division would give other shares.", "zero_of_the_shifts": "The blank only adds HfO₂ to HfO₂, which should shift nothing, yet its vacuum step lies 0.26 ± 0.05 V from that of the stack with no layer, for an unknown cause. So the zero of these shifts is unsure by about that much, and those from the blank were mostly more negative than the measured ones. This layer's mean shift is negative from the blank and positive from the stack with no layer, so the calculation doesn't show which way it moves a threshold.", "threshold_shift_of_all_cells_V": {"mean": -0.184, "standard_error": 0.067, "cells": 123, "mean_from_the_stack_with_no_layer": 0.084}, "r2SCAN": {"vacuum_step_hafnia_less_silica_eV": -0.955, "slab_gap_eV": 1.052, "highest_filled_state_shares": {"O": 0.96, "Si": 0.0, "Hf": 0.04, "Zr": 0.0, "U": 0.0}, "lowest_empty_state_shares": {"O": 0.1, "Si": 0.0, "Hf": 0.0, "Zr": 0.0, "U": 0.9}, "threshold_shift_V": 0.004, "largest_force_left_eV_per_angstrom": 0.101, "dopants": {"U": {"effective_coordination_number": 3.47, "oxygen_bond_angstrom": 1.927, "share_of_its_oxygens_on_Si": 0.07, "share_of_its_oxygens_on_Hf": 0.4}, "Zr": {"effective_coordination_number": 5.22, "oxygen_bond_angstrom": 2.087, "share_of_its_oxygens_on_Si": 0.32, "share_of_its_oxygens_on_Hf": 0.41}}, "Si_O_Si_bridges": 40, "oxygens_on_one_Si": 16, "O_O_bonds": 0}, "structure_from_the_learned_potentials": {"cell_angstrom": [10.5, 10.5, 30.0], "elements": "O O O O Si O O Si O O O Si O O Si O O Si O O O O O O O O O O Si O Si O Si O O Si O Si O O O O Si O Si O O Si O O Si Si Si O O Si O O O O O Si Si O Si Si O Si Si Si O O O O O O O O O O Hf Hf Hf Hf Hf O Hf O O Hf Hf O O O O O O O O Hf O O O Hf Hf O Hf O O Hf Hf O Hf O O Hf O O O O O O Hf O O Hf Hf Hf O O Hf Hf Hf O Hf O O O O O O O O O O O O Zr Zr Zr O O O O U O O O O O O U O U U O O Zr O O O O", "tags": "0100001010110000100011001011011001110111011010101010100011111110001101102121212122212111221212222211221212211112222121111221121121112222111112211111111111111111111111111111", "positions_angstrom": [[1.927, 1.31, 7.794], [5.9, 0.777, 16.617], [3.949, 4.829, 6.023], [0.362, 1.265, 5.674], [1.901, 1.433, 6.162], [4.692, 8.739, 5.539], [6.197, 8.569, 16.576], [2.369, 4.428, 6.153], [4.128, 1.551, 14.649], [0.579, 6.617, 7.597], [0.005, 6.48, 12.358], [6.584, 10.016, 15.871], [9.398, 4.539, 7.374], [5.057, 4.369, 8.224], [8.849, 8.543, 6.219], [2.846, 0.21, 5.647], [0.897, 8.914, 12.056], [0.757, 1.27, 8.911], [10.086, 7.746, 5.498], [2.122, 8.178, 6.018], [9.239, 0.77, 12.404], [8.921, 4.18, 10.963], [7.41, 8.107, 5.586], [7.438, 3.297, 8.6], [5.662, 2.411, 10.158], [5.612, 6.641, 6.833], [4.681, 7.9, 9.619], [3.292, 9.302, 11.285], [5.364, 5.053, 6.793], [2.402, 6.892, 15.989], [4.582, 4.725, 17.149], [6.166, 9.104, 7.657], [8.04, 3.655, 7.122], [0.912, 3.858, 12.048], [0.337, 5.107, 9.702], [9.058, 8.029, 9.412], [9.86, 1.13, 8.106], [1.869, 10.102, 11.461], [6.799, 1.943, 13.884], [0.42, 2.564, 9.842], [2.357, 2.89, 5.6], [8.671, 9.401, 10.202], [7.858, 5.432, 10.865], [6.804, 4.389, 6.312], [5.454, 1.034, 13.826], [1.598, 4.3, 7.609], [4.825, 1.117, 12.275], [5.981, 8.136, 6.35], [6.987, 0.304, 11.399], [1.528, 5.65, 5.398], [5.654, 0.964, 10.848], [9.491, 1.085, 6.519], [6.069, 3.726, 9.341], [8.904, 10.156, 6.067], [3.611, 9.394, 7.845], [0.962, 7.053, 6.08], [2.185, 8.325, 20.642], [0.07, 7.762, 9.904], [8.245, 6.689, 9.888], [1.277, 0.175, 10.04], [6.421, 4.89, 10.386], [8.401, 10.08, 11.685], [3.734, 7.758, 10.939], [8.875, 8.168, 7.793], [4.966, 9.235, 8.736], [0.256, 5.11, 8.112], [7.59, 5.979, 12.357], [0.01, 3.869, 10.705], [3.306, 9.262, 6.246], [0.812, 7.439, 11.297], [5.109, 0.021, 9.671], [8.444, 2.309, 6.299], [2.476, 6.763, 24.539], [0.672, 9.188, 16.256], [2.471, 1.513, 24.542], [0.571, 9.897, 18.973], [5.973, 9.203, 24.598], [2.412, 5.201, 20.976], [4.22, 1.553, 22.588], [5.315, 5.872, 16.232], [9.474, 5.392, 23.068], [4.224, 2.806, 24.172], [0.725, 8.055, 24.17], [4.366, 1.837, 17.174], [7.722, 8.056, 24.17], [3.532, 8.622, 18.169], [2.168, 4.813, 19.19], [3.771, 5.643, 18.198], [7.723, 1.556, 22.587], [0.724, 2.805, 24.171], [0.272, 8.87, 20.656], [2.474, 9.203, 24.602], [3.249, 9.512, 15.382], [0.725, 4.277, 22.782], [0.72, 1.554, 22.586], [2.474, 3.954, 24.6], [9.472, 6.76, 24.54], [7.721, 6.805, 22.585], [0.816, 3.193, 19.018], [9.445, 10.025, 17.438], [5.972, 6.762, 24.54], [9.474, 3.951, 24.593], [9.165, 7.758, 20.381], [2.476, 0.142, 23.073], [0.575, 7.122, 16.662], [5.973, 1.513, 24.542], [5.973, 5.392, 23.069], [10.198, 6.492, 14.93], [8.495, 2.921, 19.276], [7.17, 7.328, 20.54], [4.473, 1.812, 20.511], [7.723, 9.528, 22.782], [5.974, 0.142, 23.072], [9.474, 9.2, 24.593], [5.974, 3.954, 24.597], [7.786, 1.165, 20.333], [4.221, 6.803, 22.583], [0.824, 6.04, 18.307], [2.484, 1.079, 17.063], [6.196, 2.788, 20.276], [5.689, 3.726, 17.848], [4.223, 4.276, 22.782], [4.223, 8.054, 24.17], [2.643, 0.494, 20.71], [5.223, 4.155, 13.302], [7.724, 2.806, 24.17], [8.756, 7.09, 13.479], [6.994, 4.361, 19.245], [4.224, 9.526, 22.783], [8.062, 0.03, 18.74], [1.625, 1.281, 18.889], [3.828, 9.204, 20.008], [9.475, 0.141, 23.07], [0.727, 9.528, 22.783], [2.474, 5.391, 23.07], [7.723, 4.278, 22.781], [9.459, 0.116, 21.016], [6.491, 5.433, 20.893], [5.981, 0.391, 20.985], [5.55, 8.358, 20.472], [4.422, 0.593, 18.899], [9.474, 1.509, 24.543], [0.722, 6.802, 22.585], [3.288, 2.824, 19.124], [4.654, 6.895, 11.936], [8.202, 10.229, 15.811], [4.578, 7.555, 14.41], [8.772, 1.912, 14.067], [4.075, 7.7, 16.587], [7.516, 6.83, 16.837], [10.451, 1.336, 17.575], [5.939, 10.064, 14.352], [1.839, 2.814, 14.315], [3.738, 3.63, 16.361], [4.967, 5.9, 13.74], [2.311, 6.955, 10.896], [8.619, 2.559, 16.109], [9.128, 7.926, 17.265], [2.775, 5.075, 13.572], [7.379, 6.665, 14.842], [9.494, 3.705, 13.787], [1.822, 0.135, 15.073], [6.804, 6.501, 18.708], [9.756, 3.37, 17.452], [2.923, 2.93, 12.815], [3.465, 3.241, 11.156], [0.17, 0.933, 14.824], [0.649, 4.79, 14.038], [8.378, 8.836, 12.74], [8.363, 4.982, 17.553], [0.471, 4.239, 16.103], [2.052, 0.697, 12.649]]}, "structure_after_r2SCAN": {"cell_angstrom": [10.5, 10.5, 30.0], "elements": "O O O O Si O O Si O O O Si O O Si O O Si O O O O O O O O O O Si O Si O Si O O Si O Si O O O O Si O Si O O Si O O Si Si Si O O Si O O O O O Si Si O Si Si O Si Si Si O O O O O O O O O O Hf Hf Hf Hf Hf O Hf O O Hf Hf O O O O O O O O Hf O O O Hf Hf O Hf O O Hf Hf O Hf O O Hf O O O O O O Hf O O Hf Hf Hf O O Hf Hf Hf O Hf O O O O O O O O O O O O Zr Zr Zr O O O O U O O O O O O U O U U O O Zr O O O O", "tags": "0100001010110000100011001011011001110111011010101010100011111110001101102121212122212111221212222211221212211112222121111221121121112222111112211111111111111111111111111111", "positions_angstrom": [[1.927, 1.31, 7.794], [5.615, 1.097, 16.57], [3.949, 4.829, 6.023], [0.362, 1.265, 5.674], [1.901, 1.433, 6.162], [4.692, 8.739, 5.539], [5.929, 8.913, 16.502], [2.369, 4.428, 6.153], [4.002, 1.876, 14.578], [0.579, 6.617, 7.597], [-0.058, 6.581, 12.395], [6.327, 10.354, 15.82], [9.398, 4.539, 7.374], [5.057, 4.369, 8.224], [8.849, 8.543, 6.219], [2.846, 0.21, 5.647], [0.867, 9.006, 12.104], [0.757, 1.27, 8.911], [10.086, 7.746, 5.498], [2.122, 8.178, 6.018], [9.047, 0.953, 12.28], [8.861, 4.188, 10.861], [7.41, 8.107, 5.586], [7.438, 3.297, 8.6], [5.618, 2.452, 10.151], [5.612, 6.641, 6.833], [4.658, 7.94, 9.653], [3.266, 9.404, 11.318], [5.364, 5.053, 6.793], [2.084, 7.316, 15.961], [4.294, 5.12, 17.059], [6.166, 9.104, 7.657], [8.04, 3.655, 7.122], [0.799, 3.93, 12.022], [0.328, 5.145, 9.699], [9.003, 8.086, 9.413], [9.86, 1.13, 8.106], [1.829, 10.178, 11.476], [6.604, 2.177, 13.715], [0.414, 2.583, 9.825], [2.357, 2.89, 5.6], [8.559, 9.481, 10.153], [7.822, 5.462, 10.816], [6.804, 4.389, 6.312], [5.27, 1.268, 13.721], [1.598, 4.3, 7.609], [4.631, 1.253, 12.192], [5.981, 8.136, 6.35], [6.78, 0.262, 11.446], [1.528, 5.65, 5.398], [5.526, 1.006, 10.815], [9.491, 1.085, 6.519], [6.066, 3.741, 9.33], [8.904, 10.156, 6.067], [3.611, 9.394, 7.845], [0.962, 7.053, 6.08], [1.897, 8.922, 20.568], [0.002, 7.848, 9.955], [8.202, 6.732, 9.859], [1.249, 0.186, 10.038], [6.384, 4.926, 10.354], [8.272, 10.185, 11.622], [3.685, 7.858, 10.955], [8.875, 8.168, 7.793], [4.966, 9.235, 8.736], [0.256, 5.11, 8.112], [7.595, 5.985, 12.309], [-0.052, 3.89, 10.649], [3.306, 9.262, 6.246], [0.755, 7.534, 11.342], [5.041, 0.072, 9.609], [8.444, 2.309, 6.299], [2.06, 7.382, 24.363], [0.39, 9.562, 16.17], [2.056, 2.133, 24.366], [0.254, 10.342, 18.862], [5.557, 9.822, 24.422], [2.009, 5.735, 20.794], [3.804, 2.172, 22.412], [5.094, 6.282, 16.229], [9.058, 6.011, 22.891], [3.808, 3.426, 23.996], [0.309, 8.674, 23.993], [4.068, 2.242, 16.868], [7.306, 8.675, 23.993], [3.318, 9.035, 18.163], [1.797, 5.232, 19.046], [3.411, 6.06, 18.029], [7.307, 2.175, 22.411], [0.308, 3.424, 23.994], [-0.031, 9.36, 20.592], [2.058, 9.823, 24.425], [2.991, 9.869, 15.334], [0.309, 4.896, 22.605], [0.304, 2.174, 22.41], [2.058, 4.574, 24.423], [9.056, 7.379, 24.364], [7.305, 7.425, 22.409], [0.441, 3.574, 18.884], [9.126, 10.392, 17.411], [5.556, 7.382, 24.363], [9.058, 4.57, 24.417], [8.872, 8.25, 20.223], [2.06, 0.761, 22.896], [0.234, 7.488, 16.559], [5.557, 2.133, 24.366], [5.557, 6.011, 22.892], [9.91, 6.67, 14.922], [8.118, 3.322, 19.16], [6.867, 7.82, 20.343], [4.053, 2.405, 20.351], [7.307, 10.148, 22.606], [5.558, 0.762, 22.896], [9.058, 9.819, 24.417], [5.558, 4.573, 24.42], [7.378, 1.618, 20.174], [3.805, 7.423, 22.406], [0.39, 6.364, 18.153], [2.152, 1.554, 16.787], [5.814, 3.308, 20.187], [5.352, 4.103, 17.766], [3.807, 4.896, 22.606], [3.807, 8.673, 23.993], [2.255, 1.085, 20.599], [4.952, 4.368, 13.281], [7.308, 3.426, 23.994], [8.562, 7.209, 13.427], [6.656, 4.817, 19.146], [3.808, 10.146, 22.607], [7.672, 0.431, 18.607], [1.377, 1.694, 18.705], [3.574, 9.771, 19.973], [9.059, 0.761, 22.894], [0.311, 10.147, 22.607], [2.058, 6.011, 22.893], [7.307, 4.898, 22.604], [9.054, 0.651, 20.844], [6.124, 5.96, 20.732], [5.465, 0.904, 20.757], [5.283, 8.866, 20.352], [3.827, 1.139, 18.704], [9.058, 2.129, 24.366], [0.307, 7.422, 22.409], [2.902, 3.385, 18.932], [4.617, 7.03, 11.972], [7.936, 10.637, 15.724], [4.165, 7.749, 14.371], [8.558, 2.11, 13.938], [3.772, 8.054, 16.603], [7.223, 7.17, 16.688], [10.134, 1.707, 17.416], [5.701, 10.32, 14.301], [1.696, 2.959, 14.256], [3.556, 4.101, 16.082], [4.642, 6.088, 13.809], [2.258, 7.066, 10.918], [8.316, 2.941, 15.985], [8.818, 8.317, 17.135], [2.544, 5.294, 13.518], [7.058, 6.957, 14.693], [9.331, 3.873, 13.682], [1.526, 0.412, 14.973], [6.48, 6.928, 18.548], [9.416, 3.706, 17.354], [2.787, 3.125, 12.74], [3.311, 3.406, 11.075], [-0.117, 1.182, 14.696], [0.462, 4.954, 13.998], [8.342, 8.973, 12.7], [8.023, 5.339, 17.43], [0.263, 4.425, 16.018], [1.933, 0.837, 12.615]]}, "run_times": ["melt and quench of 2 cells with the learned potential PET-MAD, 64 runs (172 atoms): 4,223 to 6,069 s each on 4 vCPUs (AMD EPYC).", "r²SCAN relaxation, 127 runs (172 atoms): 439 to 5,403 s each on 16 vCPUs (AMD EPYC, Intel Xeon).", "HSE06 single point, 4 runs (172 atoms): 706 to 1,193 s each on 16 vCPUs (AMD EPYC, Intel Xeon)."]}